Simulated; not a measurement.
{"formula": "Ni3Pd5", "space_group": "P4/mmm", "property": "band gap", "method": {"name": "HSE06, without phonons or spin–orbit coupling", "program": "dft", "known_error": "In our tests HSE06 closed several narrow gaps, of up to 0.3 eV, and an optical one of 0.75 eV. A zero can also be false where the real crystal has a lower symmetry."}, "notes": ["The remaining notes are on the crystal's structure and ground state.", "r²SCAN can give a metal moments that are too large, or that the real one lacks, and can choose the wrong order."], "caution": "The crystal's structure or ground state is in some doubt; see the notes after the results.", "structure": {"cell": {"a": 2.726, "c": 14.481}, "sites": [["Ni", "1a", 0, 0, 0], ["Ni", "2h", 0.5, 0.5, 0.3786], ["Pd", "1b", 0, 0, 0.5], ["Pd", "2g", 0, 0, 0.2602], ["Pd", "2h", 0.5, 0.5, 0.1184]], "relaxed_in": "r²SCAN", "starting_structure": "a calculated one from the Alexandria database"}, "values": {"band_gap_eV": 0.0}, "ground_state": {"method": "r²SCAN", "program": "dft", "energy_above_hull_meV_per_atom": 18, "band_gap_eV": 0.0, "magnetic_order": "ferromagnetic"}, "notes_on_the_results": {"notes": ["Neither spin has a gap at the Fermi level in HSE06.", "The remaining notes are on the crystal's structure and ground state.", "Learned potentials relaxed some other structures of this formula and put them higher, and DFT didn't calculate them, so one may still be lower."]}, "run_times": {"this_property": ["HSE06 single point with band energies (8 atoms, 162 k-points, bands at 10 k-points, spin-polarised): 7.0 min on 16 vCPUs (AMD EPYC).", "HSE06 single point (8 atoms, 162 k-points, spin-polarised): 2.1 min on 16 vCPUs (AMD EPYC).", "Together these used 2.5 vCPU-hours."]}}